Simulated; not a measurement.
{"formula": "BaZr(IO3)6", "space_group": "P-1", "property": "refractive index and optical absorption", "method": {"name": "r²SCAN by independent particles, moved to HSE06's gap, without excitons, local fields, phonons or spin–orbit coupling", "program": "dft", "known_error": "In our tests on 54 crystals with direct gaps over 1.2 eV, it missed the refractive index measured below the gap by 3% on average, while Abbe numbers were about a quarter too high, and absorption near the edge was often only half the measured."}, "notes": ["If p, d or f levels of I form a band edge, spin–orbit coupling mixes them, which can brighten a weak or forbidden transition, though not one that parity forbids, and can shrink the spread between polarisations.", "Coordinates of k are in the reciprocal axes of the conventional cell.", "The remaining notes are on the crystal's structure and ground state.", "The gap in r²SCAN is typically 20 to 30% too narrow, by our tests."], "caution": "Some of these results are doubtful; see the notes after them.", "values": {"refractive_index_at_long_wavelengths": 1.95, "electronic_permittivity": 3.81, "refractive_index_at_589_nm": 2.0, "refractive_index_at_589_nm_by_polarisation": {"at 42° from a": 1.97, "at 35° from b": 1.99, "at 45° from c": 2.05}, "birefringence_at_long_wavelengths": 0.079, "birefringence_at_589_nm": 0.085, "abbe_number": 27, "onset_of_direct_absorption_at_1_per_μm_eV": 4.88, "onset_above_band_gap_eV": 0.12, "onset_of_direct_absorption_at_10_per_μm_eV": 5.03, "direct_absorption_at_589_nm_per_μm": 0, "efficiency_of_an_ideal_solar_cell_0.5_μm_thick_by_direct_absorption_percent": 0.0}, "structure": {"cell": {"a": 7.807, "b": 7.81, "c": 14.816, "alpha": 90.86, "beta": 103.24, "gamma": 91.25}, "sites": [["Ba", "2i", 0.1866, 0.0519, 0.3957], ["Zr", "2i", 0.388, 0.4887, 0.8105], ["I", "2i", 0.0328, 0.5323, 0.3464], ["I", "2i", 0.153, 0.1043, 0.8438], ["I", "2i", 0.2168, 0.2446, 0.1289], ["I", "2i", 0.3087, 0.7439, 0.0175], ["I", "2i", 0.3361, 0.8463, 0.6516], ["I", "2i", 0.4666, 0.3347, 0.5796], ["O", "2i", 0.0783, 0.7448, 0.0109], ["O", "2i", 0.1066, 0.4092, 0.7665], ["O", "2i", 0.1198, 0.0516, 0.7216], ["O", "2i", 0.1466, 0.8731, 0.5573], ["O", "2i", 0.1473, 0.3607, 0.3076], ["O", "2i", 0.1748, 0.0583, 0.1924], ["O", "2i", 0.1942, 0.7053, 0.3543], ["O", "2i", 0.2382, 0.3486, 0.5197], ["O", "2i", 0.2445, 0.6577, 0.7013], ["O", "2i", 0.2538, 0.9035, 0.881], ["O", "2i", 0.2812, 0.1431, 0.033], ["O", "2i", 0.319, 0.584, 0.9269], ["O", "2i", 0.3599, 0.2312, 0.8582], ["O", "2i", 0.358, 0.5768, 0.1083], ["O", "2i", 0.4458, 0.3576, 0.6989], ["O", "2i", 0.4433, 0.2935, 0.1988], ["O", "2i", 0.4817, 0.1038, 0.5796], ["O", "2i", 0.4784, 0.7324, 0.5912]], "relaxed_in": "r²SCAN", "starting_structure": "a measured one from the Crystallography Open Database"}, "ground_state": {"method": "r²SCAN", "program": "dft", "energy_above_hull_meV_per_atom": 0, "magnetic_order": "none"}, "notes_on_the_results": {"notes": ["Every transition is moved up by 0.94 eV, which makes the least direct gap 4.82 eV, as in HSE06. The band gap in HSE06 is 4.76 eV, and without phonons nothing is absorbed between the two.", "The transition across r²SCAN's least direct gap, at a point near k = (0.17, −0.5, 0.33), is weak: its Kane energy 2|p|²/m is 0.08 eV, as a mean over polarisations. The first transition at that point whose mean Kane energy is 1 eV or more lies 0.57 eV higher.", "Some polarisation reaches 1 per μm at 4.83 eV, and at 4.96 eV all of them do, a spread of 0.13 eV. The first polarisation lies at 39° from a and the last at 44° from a, 82° apart.", "Up to 12 eV, the mean ε₂, smoothed by 0.1 eV, has a peak of 5.0 at 7.2 eV.", "Spin–orbit coupling, which is left out, narrows the least direct gap by 0.05 eV, and may move the onsets by as much.", "The onsets share the error of HSE06's gap. In our tests on crystals other than halides to which it gave 4 to 6 eV, HSE06 missed 14 measured band gaps by 0.4 eV on average, nearly always too narrow, and 28 edges of absorption by as much, either way."]}, "run_times": {"this_property": ["HSE06 single point with band energies (52 atoms, 9 k-points, bands at 10 k-points): 1.8 min on 32 vCPUs (Intel Xeon).", "r²SCAN single point with independent-particle optics (52 atoms, 24 k-points, 12-point k-mesh for the optics, 428 bands, k·p interpolation between the k-points): 3.4 min on 16 vCPUs (Intel Xeon).", "r²SCAN single point with independent-particle optics (52 atoms, 24 k-points, 1 k-point for the optics, 117 empty bands): 80 s on 16 vCPUs (Intel Xeon).", "Together these used 2.2 vCPU-hours."]}}